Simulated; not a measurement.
{"property": "capture of carriers at a defect's level", "host": "α-Al₂O₃", "formula": "Al2O3", "space_group": "R-3c", "defect": "an interstitial H next to an interstitial O", "symbol": "H_i–O_i", "level": "(+2/+1)", "method": "Every value is calculated by DFT, and not measured, in our plane-wave PAW DFT code. Each is under its method's name: the screened hybrid HSE06; DD-r²SCAN, which is r²SCAN with a share of 1/ε∞ = 0.322 of unscreened exact exchange; the middle-range hybrid HISS; or plain r²SCAN, whose gap is too narrow. The cell has 190 sites, on r²SCAN's lattice, with one mean-value k-point and smooth cutoffs centred on 510 eV (HSE06 and HISS) and 540 eV (DD-r²SCAN and r²SCAN). Each charge's start came from a search of many sites, shapes and spins in r²SCAN and HSE06, on an earlier build. HSE06 relaxed those starts. To find two states that a downhill path joins, one charge's structure is then given the other charge and relaxed. Each method relaxed both states at those spins, and followed each along the line through the minima, with closed shells kept unpolarised. Lower electronic states were searched for at both minima's structures, and not at the other points. The points take a looser SCF tolerance than the default, which moved a test's energy by under 0.2 meV. Where the carrier leaves its orbital on the defect, the difference of the two curves is extended as a straight line. Levels have Kumagai and Oba's correction (Phys. Rev. B 89, 195205), and count from that method's own band edges. The ions beyond the cell are added, as a second vibration that a point charge displaces, to the relaxation energies, Huang–Rhys factors, light, barriers and cross-sections. Cross-sections follow Alkauskas, Yan and Van de Walle (Phys. Rev. B 90, 075202), on each method's anharmonic curves. All take HSE06's electron–phonon coupling with the bands within 26 meV of the edge, uncorrected for the cell's charge, and a point charge's Sommerfeld factor at HSE06's harmonic mean mass. That analysis is by our own code. There is no spin–orbit coupling, dispersion term, vibrational entropy or narrowing of the gap by vibrations.", "lab_check": {"result": "This kind missed most of the marks that were set before it was compared with measurements. Only its levels passed. The figures are HSE06's, mostly for Si, Ge and GaN, and no gate oxide or silicon nitride was checked.", "levels": "Passed in HSE06 and DD-r²SCAN, and missed in the other two. 55 of 57 were found, and missed by 0.13 eV on average (10% of the gap), and by up to 0.67. DD-r²SCAN's missed by 0.13, HISS's by 0.18 and r²SCAN's by 0.28. Differences within a host missed by 0.14 eV, which is 90% of their mean size, though those over 0.2 eV had the right sign in 93% of pairs. The only three in oxides (Ga₂O₃ and ZnO) were all about 0.4 eV too shallow (34 to 71% of their depth). HSE06's gaps of GaN and AlN are 8% too narrow, and the other hybrids' 5 to 16% too wide. Oxides' gaps may be further off.", "relaxation_energies": "Missed. 20 were too large by 0.17 eV on average (53% of the measured mean), as an offset and not a factor, and the other hybrids' were larger still. In GaN about 0.07 eV of that comes from how the measured ones are defined. Changes within a host were good to 28%, and those over 0.1 eV had the right sign in 96% of pairs. Ten phonon energies were 37% too low, largely as they leave out the ions beyond the cell.", "light": "Missed. All 16 energies were too low, by 0.45 eV on average (17%; DD-r²SCAN's missed by 12% and HISS's by 11%) and by up to 1.3 in ZnO, though changes over 0.2 eV within a host all had the right sign. Ten widths in GaN were within 11% on average, but their order was unreliable.", "cross_sections": "Missed badly. 30 of 44 got a value. The 16 that release under three times their relaxation energy were off by a median factor of 10, and by up to 10⁵. The other 14 were off by a median factor of about 6,000, and by up to 10¹⁰ or more, nearly all too low, as were all 7 at attractive centres.", "barriers": "Missed. The cross-sections' own had a value for only 11, which missed by 0.02 eV on average, or as much as their size. Of the 16 classical barriers on the curves, 8 were under 0.1 eV, and the rest were 0.12 to 2.3 eV. So a high barrier or a small cross-section here doesn't show that the real capture is slow."}, "known_error": "A random sample, of 69 levels of 25 defects, was repeated in HSE06 in a cell about twice as large, at one k-point. In gaps over 2 eV the levels moved by 0.3% of the gap on average, the relaxation energies by 1.5% of their mean and the barriers by 5% of theirs. In narrower gaps those were 1.3%, 7% and 27%, the last mostly in a few cases. Cross-sections typically moved under twofold, but at worst by over 10⁵ (in Ge). By the later, fuller set of those repeats, about one in nine distances between the minima, and one in seven Huang–Rhys factors, moved by 10% or more. Searching 26 crossings in all coordinates changed their barriers by about 20% of their mean, and lowered 5 by over 0.1 eV. In a small cell, VASP's HSE06 repeated 172 sums of the two relaxation energies to 0.3% of their mean in the wider gaps, and to 0.5% in the narrower. In one more it ended in another electronic state, and was 55% higher. A barrier that rests on an extended curve is rough. Searching 61 defects again, with three times the random moves, found a lower state at 7 of their 183 stable charges (4%).", "definitions": "Q is the mass-weighted distance along the straight line from the higher charge's minimum (x = 0) to the lower's (x = 1). A charge's relaxation energy is its energy at the other's structure above its own minimum. Its phonon energy is from the cell's curvature along Q about that minimum, and its Huang–Rhys factor counts the phonons in its relaxation. A barrier on the curves is the least classical energy at which the two states meet, with the carrier at its band's edge. Tunnelling or a crossing off the line can make a real activation energy far lower, and a repulsive centre's field adds to it. Marcus's is (released − λ)²/4λ, for the mean relaxation energy λ, where the two are within twofold. A capture is inverted if it releases more than the final charge's relaxation energy. Light's energies are vertical ones, between the level and that band's edge. They're given where they lie in the gap and both charges keep the carrier on the defect, and don't show that it glows. A width is at half height, for a Gaussian. It takes one vibration along the line for all those in the cell, and so is narrower than they would give wherever soft and stiff ones both take part. A cross-section is for direct capture by many phonons alone, into one final structure, and is the coefficient over √(3kT/m), with the density-of-states mass. It leaves out capture through excited or hydrogen-like states, other vibrations, Auger capture and light, so a real one can be far larger. The carrier is taken to be in its band, though many oxides trap holes by themselves. A host's atom between the sites, with an empty site beside it, has sometimes just swung aside by about 1 Å, with its bonds whole. A small v is a vacancy.", "notes_with_values_in_HSE06_unless_they_name_another_method": ["Some of these results are doubtful; see the notes after them."], "band_gap_eV": {"HSE06": 8.11, "DD-r²SCAN": 10.15, "HISS": 9.45, "r²SCAN": 7.15}, "level_above_valence_band_eV": {"HSE06": 0.41, "DD-r²SCAN": 1.34, "HISS": 0.87, "r²SCAN": -0.22}, "distance_between_the_minima_u½Å": {"HSE06": 2.08, "DD-r²SCAN": 2.11, "HISS": 2.12, "r²SCAN": 1.43}, "longest_move_of_an_atom_Å": {"HSE06": 0.25, "DD-r²SCAN": 0.25, "HISS": 0.25, "r²SCAN": 0.16}, "part_of_each_relaxation_energy_from_ions_beyond_the_cell_eV": 0.39, "states": [{"charge": 2, "net_spin_μB": 1, "structure_in_HSE06": "One H lies between the sites, with 1 O at 1.00 Å. One O lies 0.79 Å from a 4-fold site of O, with 1 O at 1.30 Å, 1 H at 1.41 Å and 1 Al at 1.82 Å. Those two atoms are 1.41 Å apart. Of the host's other atoms, these have drawn apart: Al–O from 1.86 to 2.49 Å.", "relaxation_is_a_rough_one_from_an_extended_curve_in": "HSE06 and r²SCAN", "relaxation_energy_eV": {"HSE06": 1.26, "DD-r²SCAN": 1.49, "HISS": 1.51, "r²SCAN": 1.01}, "phonon_energy_meV": {"HSE06": 42, "DD-r²SCAN": 47, "HISS": 47, "r²SCAN": 44}, "Huang_Rhys_factor": {"HSE06": 24.0, "DD-r²SCAN": 27.0, "HISS": 28.0, "r²SCAN": 18.0}}, {"charge": 1, "net_spin_μB": 0, "structure_in_HSE06": "One H lies between the sites, with 1 O at 1.04 Å. One O lies 0.74 Å from a 4-fold site of O, with 1 H at 1.36 Å, 1 O at 1.42 Å and 2 Al at 1.86 to 2.00 Å. Those two atoms are 1.36 Å apart.", "relaxation_energy_eV": {"HSE06": 1.66, "DD-r²SCAN": 1.84, "HISS": 1.85, "r²SCAN": 1.2}, "phonon_energy_meV": {"HSE06": 56, "DD-r²SCAN": 58, "HISS": 58, "r²SCAN": 60}, "Huang_Rhys_factor": {"HSE06": 26.0, "DD-r²SCAN": 29.0, "HISS": 29.0, "r²SCAN": 17.0}}], "electron_capture": {"reaction": "H_i–O_i(+2) + e⁻ → H_i–O_i(+1)", "centre": "attractive", "energy_released_eV": {"HSE06": 7.71, "DD-r²SCAN": 8.81, "HISS": 8.58, "r²SCAN": 7.37}, "barrier_rests_on_an_extended_curve_in": "r²SCAN", "barrier_on_the_curves_eV": {"HSE06": "over 2.5", "DD-r²SCAN": "over 2.5", "HISS": "over 2.5", "r²SCAN": "over 2.5"}, "Marcus's_barrier_eV": {"HSE06": "over 2.5", "DD-r²SCAN": "over 2.5", "HISS": "over 2.5", "r²SCAN": "over 2.5"}, "emitted_light_eV": {"HSE06": 6.05, "DD-r²SCAN": 6.96, "HISS": 6.73, "r²SCAN": 6.17}, "its_width_at_0_K_eV": {"HSE06": 0.73, "DD-r²SCAN": 0.78, "HISS": 0.77, "r²SCAN": 0.74}, "doubts_on_the_cross_section": "In HSE06 the capture releases over three times its relaxation energy, where one vibration gives far too little, and other routes usually take over. An attractive centre often captures much faster through its hydrogen-like states.", "direct_multiphonon_cross_section_at_300_K_cm²": {"HSE06": "under 1e-24", "DD-r²SCAN": "under 1e-24", "HISS": "under 1e-24", "r²SCAN": "under 1e-24"}, "in_HSE06": {"coupling_eV_per_u½Å": 0.14, "coupling_taken_at": "H_i–O_i(+2)", "Sommerfeld_factor_at_300_K": 20.0}}, "hole_capture": {"reaction": "H_i–O_i(+1) + h⁺ → H_i–O_i(+2)", "centre": "repulsive", "energy_released_eV": {"HSE06": 0.41, "DD-r²SCAN": 1.34, "HISS": 0.87, "r²SCAN": -0.22}, "barrier_rests_on_an_extended_curve_in": "r²SCAN", "barrier_on_the_curves_eV": {"DD-r²SCAN": 0.01}, "Marcus's_barrier_eV": {"HSE06": 0.19, "DD-r²SCAN": 0.02, "HISS": 0.1, "r²SCAN": 0.4}, "absorbed_light_that_frees_the_carrier_eV": {"HSE06": 2.06, "DD-r²SCAN": 3.19, "HISS": 2.72, "r²SCAN": 0.98}, "direct_multiphonon_cross_section_at_300_K_cm²": {"HSE06": 6.3e-21, "DD-r²SCAN": 1.9e-18, "HISS": 1.3e-19, "r²SCAN": "under 1e-24"}, "its_range_among_the_hybrids_in_decades": 2.5, "in_HSE06": {"coupling_eV_per_u½Å": 0.012, "coupling_taken_at": "H_i–O_i(+2)", "Sommerfeld_factor_at_300_K": 0.0013, "coefficient_at_300_K_cm³_per_s": 5e-14, "cross_section_cm²": {"150 K": 2.1e-22, "450 K": 4.9e-20}, "its_activation_energy_near_300_K_eV": 0.14}}, "agreement_between_methods": {"the_level_lies": {"in the gap's lower half": "HSE06, DD-r²SCAN and HISS", "outside the gap": "r²SCAN"}, "the_lower_barrier_on_the_curves_is": {"the hole's": "HSE06, DD-r²SCAN, HISS and r²SCAN"}, "the_electron's_capture_is": {"inverted": "HSE06, DD-r²SCAN, HISS and r²SCAN"}, "the_hole's_capture_is": {"not inverted": "HSE06, DD-r²SCAN, HISS and r²SCAN"}, "range_of_λ_among_the_hybrids_as_percent_of_its_mean": 14}, "atoms_in_HSE06": {"orbital_that_takes_the_carrier": "By Löwdin's projections at x = 0.5 and one k-point, which can make like atoms differ, it has 39% on O3 (mostly p), 26% on O1 (mostly p), 7% on O4 (mostly p), 6% on O8 (mostly p) and 6% on O5 (mostly p), and 2% on the half of the atoms that is furthest from the defect.", "bonds_and_near_distances_that_change_most_Å_from_+2_to_+1": ["Al5–O1 2.351 → 1.996", "Al1–O3 2.491 → 2.335", "O3–O1 1.304 → 1.420", "O5–Al7 2.003 → 1.900", "O3–Al6 2.067 → 1.967", "Al1–O9 1.763 → 1.842"], "columns": "atom | place at x = 0, in Å from the defect's middle | move to x = 1, in Å | moments at x = 0 and 1, in μB | Bader charges likewise", "nearest_atoms": ["O1 | 0.41 0.13 -0.56 | 0.22 -0.04 0.12 | 0.35 0.00 | -0.55 -0.89", "H1 | -0.41 -0.13 0.56 | 0.11 -0.01 -0.04 | 0.00 0.00 | 0.64 0.63", "O2 | -0.94 -0.52 1.32 | 0.03 0.02 -0.02 | 0.00 0.00 | -1.57 -1.59", "O3 | 0.71 -1.00 -1.13 | -0.04 -0.05 -0.15 | 0.39 0.00 | -0.55 -0.87", "Al1 | -0.25 1.16 -1.90 | 0.06 -0.11 0.11 | 0.01 0.00 | 2.58 2.59", "Al2 | -0.11 1.00 2.28 | 0.01 0.01 -0.01 | 0.00 0.00 | 2.58 2.58", "Al3 | -0.20 -2.21 -0.01 | 0.03 0.05 -0.09 | 0.01 0.00 | 2.58 2.58", "Al4 | -2.62 -0.47 0.41 | 0.03 0.00 -0.01 | 0.00 0.00 | 2.59 2.59", "O4 | -1.82 0.82 -0.92 | 0.01 -0.03 0.02 | 0.08 0.00 | -1.66 -1.72", "O5 | 1.52 0.98 1.32 | 0.04 0.07 0.07 | 0.05 0.00 | -1.68 -1.71", "Al5 | 2.39 -0.49 0.56 | -0.08 0.06 -0.05 | 0.00 0.00 | 2.58 2.59", "O6 | 0.59 2.48 -0.92 | 0.01 -0.01 0.03 | 0.00 0.00 | -1.72 -1.72", "Al6 | 2.33 -0.51 -2.32 | -0.03 -0.04 0.04 | 0.01 0.00 | 2.58 2.59", "O7 | -0.86 -0.32 -3.05 | -0.04 -0.01 -0.04 | 0.01 0.00 | -1.71 -1.72", "O8 | 2.96 -1.74 -0.87 | 0.03 -0.01 -0.01 | 0.05 0.00 | -1.68 -1.72", "O9 | -0.87 2.27 -3.12 | 0.01 -0.06 0.06 | 0.00 0.00 | -1.73 -1.73", "Al7 | 2.29 2.29 2.62 | -0.01 0.01 0.01 | 0.00 0.00 | 2.59 2.59"]}, "curves_in_HSE06": {"columns": "x | Q in u½Å | the cell's energy in eV above its own minimum, of H_i–O_i(+2) | of H_i–O_i(+1). Brackets mark a point that the curve leaves out, as one charge's electrons are changing their state there or before it, and a dash one that wasn't obtained.", "points": ["-1.55 | -3.23 | 2.629 | 6.265", "-1.17 | -2.44 | 1.425 | 4.660", "-0.79 | -1.64 | 0.614 | 3.338", "-0.39 | -0.82 | 0.147 | 2.208", "0.00 | 0.00 | 0.000 | 1.261", "0.25 | 0.52 | 0.058 | 0.758", "0.50 | 1.04 | 0.224 | 0.360", "0.75 | 1.56 | 0.481 | 0.096", "1.00 | 2.08 | (0.768) | 0.000", "1.31 | 2.72 | (1.029) | 0.165", "1.58 | 3.29 | – | 0.624", "1.85 | 3.85 | – | 1.428", "2.11 | 4.40 | – | 2.638"]}, "host_crystal": {"primitive_cell_Å": ["-4.7596 0.0000 0.0000", "2.3798 -4.1219 0.0000", "-2.3798 1.3740 4.3321"], "supercell_matrix": [[-2, -3, -1], [0, 2, -1], [3, 0, -1]], "nearest_image_Å": 12.7, "means_over_directions_in_r²SCAN": {"optical_permittivity": 3.1, "static_permittivity": 10.1, "mean_longitudinal_optical_phonon_meV": 108}, "masses_of_one_band_and_valley_in_HSE06": {"electron": {"density_of_states": 0.38, "harmonic_mean": 0.38}, "hole": {"density_of_states": 2.1, "harmonic_mean": 0.9}}}, "notes_on_the_results": {"notes_with_values_in_HSE06_unless_they_name_another_method": ["This H_i–O_i(+2) lies 0.30 eV above the lowest that was found at that charge, and so is metastable. The level between the two charges' lowest states is at 0.71 eV from the valence band's edge.", "The search for starts, in HSE06 or r²SCAN, met a state a little under its own lowest H_i–O_i(+2), at this charge or another, in which the host had rearranged further or another defect had formed. That state wasn't taken as a start.", "In the search for starts this pair at +2 lay above its separated parts at every Fermi level, so there it isn't bound, and would last only while they can't move.", "In r²SCAN the level lies outside the gap, so one of the two charges would give up its carrier to a band."]}, "run_times": ["HSE06 relaxation and search for lower electronic states in our DFT code, 4 runs (192 atoms): 20 to 41 s each on one H100.", "HSE06 in our DFT code: both charges' relaxations, the points of both curves, and the searches for lower electronic states (192 atoms): 181 s on one H100.", "HSE06 relaxation of the perfect supercell, and band edges in the primitive cell, in our DFT code (190 atoms): 22 s on one H200.", "HSE06 electron–phonon couplings with the band edges in our DFT code (192 atoms): 109 s on one H100.", "DD-r²SCAN in our DFT code: both charges' relaxations, the points of both curves, and the searches for lower electronic states (192 atoms): 195 s on one H100.", "DD-r²SCAN relaxation of the perfect supercell, and band edges in the primitive cell, in our DFT code (190 atoms): 14 s on one H200.", "HISS in our DFT code: both charges' relaxations, the points of both curves, and the searches for lower electronic states (192 atoms): 184 s on one H100.", "HISS relaxation of the perfect supercell, and band edges in the primitive cell, in our DFT code (190 atoms): 28 s on one H200.", "r²SCAN in our DFT code: both charges' relaxations, the points of both curves, and the searches for lower electronic states (192 atoms): 552 s on 32 vCPUs (Intel Xeon 6975P-C).", "r²SCAN relaxation of the perfect supercell, and band edges in the primitive cell, in our DFT code (190 atoms): 12 s on 32 vCPUs (AMD EPYC)."]}